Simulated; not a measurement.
{"formula": "Y2CrMnSi2C", "space_group": "Cm", "property": "magnetic moments under pressure", "method": {"name": "r²SCAN, from cells of slightly less and more volume with the shape and atoms relaxed, at 0 K", "program": "dft", "known_error": "In our tests of r²SCAN on three strongly magnetic metals, the net moment's fall with pressure was within 12% of the measured one in two of them, but three times too small in YFe₂, and in 29 crystals whose d ln m/d ln V was 1 or more, another meta-GGA found no magnetic order in half, and typically differed by a factor of two in the rest."}, "notes": ["The remaining notes are on the crystal's structure and ground state.", "r²SCAN puts the magnetic metals Cr, Fe and Co too low in energy beside many of their compounds, so one that has been made can seem unstable, most of all where that element is among its competing phases.", "r²SCAN can give a metal moments that are too large, or that the real one lacks, and can choose the wrong order."], "values": {"log_moment_slope_with_log_volume": 1.8, "hydrostatic_bulk_modulus_GPa": 104}, "structure": {"cell": {"a": 10.852, "b": 3.815, "c": 7.024, "beta": 127.37}, "sites": [["Y", "2a", 0, 0, 0], ["Y", "2a", 0.1377, 0, 0.5794], ["Cr", "2a", 0.3645, 0, 0.2056], ["Mn", "2a", 0.7724, 0, 0.3719], ["Si", "2a", 0.4295, 0, 0.6127], ["Si", "2a", 0.7056, 0, 0.9645], ["C", "2a", 0.567, 0, 0.2895]], "relaxed_in": "r²SCAN", "starting_structure": "a calculated one from the Open Quantum Materials Database"}, "ground_state": {"method": "r²SCAN", "program": "dft", "energy_above_hull_meV_per_atom": 3, "magnetic_order": "ferrimagnetic"}, "notes_on_the_results": {"notes": ["With 2% less and more volume (steps of 0.02 in ln V), and the shape and atoms relaxed, in the same magnetic order, the pressure changes by +2.16 and −1.99 GPa, which is a bulk modulus of 104 GPa. Each 1% of volume changes a by 0.37%, b by 0.30% and c by 0.36%, and the angles too.", "The integral of the spin density's size, which is 0.91 μB per atom, changes by −3.70% when squeezed and by +3.51% when stretched, so d ln m/d ln V is 1.80. The net moment changes by −0.007 and +0.008 μB per formula unit."]}, "run_times": {"this_property": ["r²SCAN relaxation in a fixed cell, 7 runs (7 atoms, 756 k-points, spin-polarised): from 28 s (2 steps) to 60 s (5 steps) on 16 vCPUs (AMD EPYC), summing to 5.4 min."]}}